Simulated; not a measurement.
{"formula": "K2Li3I5", "space_group": "C2/m", "property": "relaxed structure and formation energy", "method": {"name": "r²SCAN+rVV10", "program": "our DFT code"}, "notes": ["A learned potential took the relaxation's first steps, and DFT finished it. No distortion of lower symmetry was looked for, except any that an order of spins or orbitals brings, so the crystal may be unstable against one.", "The values with spin–orbit coupling rest on a further run, with no atom moved. All the others leave it out. In our tests on six compounds, our DFT code and VASP differed by 0.01 eV per atom on average in the coupling's effect on the formation energy.", "The hull is built from a list of measured and predicted phases of these elements, in the same method. Most of those were relaxed by a learned potential and then loosely by DFT, which in a few left the potential's cell as it was.", "A label such as Li1 counts that element's sites, in the structure's order.", "The formation energy is relative to bcc K, bcc Li and solid I₂.", "Our list of phases has no other structure of this formula, so none was compared.", "The gap of a halide in r²SCAN+rVV10 is typically 25 to 35% too narrow, by our tests.", "With spin–orbit coupling a gap in r²SCAN+rVV10 is usually too narrow, so it needn't be nearer the real one than the gap without."], "values": {"formation_energy_eV_per_atom": -1.494, "energy_above_hull_meV_per_atom": 3, "cohesive_energy_eV_per_atom": 2.89, "band_gap_eV": 4.64, "gap_is_direct": true, "least_direct_gap_eV": 4.64, "density_g_per_cm3": 3.62, "volume_Å3_per_atom": 33.64, "magnetic_order": "none", "formation_energy_with_spin_orbit_eV_per_atom": -1.479, "band_gap_with_spin_orbit_eV": 4.38, "least_direct_gap_with_spin_orbit_eV": 4.38, "dimensions_of_bonding": 3, "is_polar": false, "nearest_neighbours_Å": {"Li–I": 2.72, "K–I": 3.55}, "neighbours": {"K": "7 I (3 at 3.55 and 4 at 3.57 Å)", "Li1": "6 I (4 at 3.07 and 2 at 3.08 Å) [LiI₆ octahedron, angles 85 to 95°]", "Li2": "4 I (2 at 2.72 and 2 at 2.74 Å) [LiI₄ tetrahedron, angles 102 to 114°]", "I1": "2 Li at 2.74 Å (180° apart) and 4 K at 3.57 Å", "I2": "3 Li (2 at 2.72 and 1 at 3.08 Å, the nearest two 113° apart) and 2 K at 3.55 Å", "I3": "3 Li (1 at 2.74 and 2 at 3.07 Å) and 3 K (1 at 3.55 and 2 at 3.57 Å)"}, "shortest_distances_of_other_pairs_Å": {"Li–Li": 3.77}, "lowest_mixture_of_other_formulas": [{"formula": "K2LiI3", "space_group": "Pnma", "share_of_atoms": 0.6, "formation_energy_eV_per_atom": -1.585, "structure_is_from": "Alexandria"}, {"formula": "LiI", "space_group": "Fm-3m", "share_of_atoms": 0.4, "formation_energy_eV_per_atom": -1.365, "structure_is_from": "the Materials Project"}], "energy_above_that_mixture_meV_per_atom": 3}, "structure": {"cell": {"a": 15.347, "b": 4.528, "c": 10.942, "beta": 117.75}, "sites": [["K", "4i", 0.1762, 0, 0.7418], ["Li", "2a", 0, 0, 0], ["Li", "4i", 0.4342, 0, 0.6938], ["I", "2d", 0, 0.5, 0.5], ["I", "4i", 0.1627, 0, 0.3024], ["I", "4i", 0.3924, 0, 0.0651]], "relaxed_in": "r²SCAN+rVV10", "before_relaxation": {"source": "a calculated one from the Alexandria database", "space_group": "C2/m", "cell": {"a": 15.761, "b": 4.603, "c": 11.088, "beta": 117.32}, "sites": [["K", "4i", 0.1776, 0, 0.7435], ["Li", "2a", 0, 0, 0], ["Li", "4i", 0.4355, 0, 0.6954], ["I", "2d", 0, 0.5, 0.5], ["I", "4i", 0.1585, 0, 0.297], ["I", "4i", 0.3957, 0, 0.0672]]}}, "notes_on_the_results": {"notes": ["Through its 6 I, Li1 shares edges with 6 Li. Through its 4 I, Li2 shares edges with 2 Li, and corners with 3 Li (Li–I–Li 113 to 180°). That count leaves out K.", "The relaxed crystal is itself among the listed phases, one built by analogy.", "No moments survive from a start with parallel spins.", "The band gap is direct, at Γ."], "on_the_method": {"known_error": "On compounds with a large volume per atom in our tests, it missed measured formation enthalpies by 0.06 eV per atom and volumes by 1.7% on average. Its competing phases and elements may have used any of our builds. Put on one zero, their energies agreed within 0.13 meV per atom in nine of ten, but about one magnetic run in fifty ended in another state."}}, "run_times": {"relaxation_and_ground_state": ["The learned potential PET-MAD, first guess at the structure, which DFT may not use (10 atoms): 13 s on 4 vCPUs (AMD EPYC).", "Our DFT code, r²SCAN+rVV10 single point, 3 runs (10 atoms): from 17 s (24 k-points) to 23 s (108 k-points) on 4 vCPUs (Intel Xeon), summing to 60 s.", "Our DFT code, r²SCAN+rVV10 relaxation (10 atoms, 30 k-points, 5 steps): 7 s on 16 vCPUs (Intel Xeon).", "Our DFT code, r²SCAN+rVV10 single point with band energies (10 atoms, 30 k-points, bands at 89 k-points): 7 s on 16 vCPUs (AMD EPYC).", "Our DFT code, r²SCAN+rVV10 single point with band energies (10 atoms, 30 k-points, bands at 5 k-points): 20 s on 4 vCPUs (Intel Xeon).", "Our DFT code, r²SCAN+rVV10+SOC single point with band energies, 2 runs (10 atoms, 24 k-points): 7 s (bands at 9 k-points) and 13 s (with a search for the band edges over many further k-points) on 16 vCPUs (Intel Xeon).", "Together these used 15 vCPU-minutes."]}}